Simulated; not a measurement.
{"formula": "C14H18N12NiO8", "space_group": "P-1", "property": "magnetic ground state among collinear orders", "method": {"name": "r²SCAN+rVV10", "program": "dft", "known_error": "On insulators without a U in our tests, it told rightly whether a magnet has a net moment or is an antiferromagnet in 124 of 135, missed measured ordered moments by 0.4 μB on average, and gave an order to 9 of 22 that really have none. Its competing phases and elements may have used any of our builds. Put on one zero, their energies agreed within 0.13 meV per atom in nine of ten, but about one magnetic run in fifty ended in another state."}, "notes": ["The moments are spins alone, and a site's is that within a sphere whose radius is about 0.4 of its atom's shortest bond.", "A label such as O3 counts that element's sites, in the structure's order.", "Without a U, the gap in r²SCAN+rVV10 of a compound with moments on an open d shell can be several times too narrow."], "caution": "Some of these results are doubtful; see the notes after them.", "values": {"magnetic_order": "ferromagnetic", "kind_of_order_is_decided_in_this_method": false, "net_moment_μB_per_formula_unit": 2.0, "magnetisation_T": 0.046, "site_moments_μB": {"Ni": 1.66, "O3": 0.04, "N1": 0.04}}, "structure": {"cell": {"a": 7.37, "b": 8.361, "c": 8.564, "alpha": 73.66, "beta": 84.05, "gamma": 88.18}, "sites": [["Ni", "1a", 0, 0, 0], ["C", "2i", 0.014, 0.8676, 0.3616], ["C", "2i", 0.0636, 0.7627, 0.5078], ["C", "2i", 0.1676, 0.7005, 0.2231], ["C", "2i", 0.2123, 0.5942, 0.3716], ["C", "2i", 0.307, 0.438, 0.3763], ["C", "2i", 0.3274, 0.8611, 0.84], ["C", "2i", 0.4707, 0.1146, 0.2214], ["O", "2i", 0.0898, 0.1943, 0.0722], ["O", "2i", 0.2483, 0.7333, 0.8326], ["O", "2i", 0.2596, 0.9764, 0.8959], ["O", "2i", 0.317, 0.3864, 0.8456], ["N", "2i", 0.0678, 0.837, 0.2189], ["N", "2i", 0.1624, 0.6258, 0.5142], ["N", "2i", 0.332, 0.3756, 0.2488], ["N", "2i", 0.3666, 0.3331, 0.5123], ["N", "2i", 0.4068, 0.2301, 0.3132], ["N", "2i", 0.4308, 0.2019, 0.4702], ["H", "2i", -0.0229, 0.2512, 0.1001], ["H", "2i", 0.0728, 0.0248, 0.6425], ["H", "2i", 0.0192, 0.7869, 0.6238], ["H", "2i", 0.1685, 0.2742, -0.0155], ["H", "2i", 0.2108, 0.6729, 0.1088], ["H", "2i", 0.3217, 0.3711, 0.7367], ["H", "2i", 0.3031, 0.5058, 0.8304], ["H", "2i", 0.3905, 0.1344, 0.1178], ["H", "2i", 0.4503, -0.0112, 0.3017]], "relaxed_in": "r²SCAN+rVV10", "starting_structure": "a measured one from the Crystallography Open Database"}, "ground_state": {"method": "r²SCAN+rVV10", "program": "dft", "energy_above_hull_meV_per_atom": 232}, "notes_on_the_results": {"notes": ["Its volume ends 8% smaller and its cell's c ends 6% shorter than in the measured structure from which it began. The calculation leaves out thermal and zero-point expansion.", "The magnetic order is undecided, since the lowest states are too close to rank with confidence. One of them has opposed spins and no net moment, and the values are for another. The spins lie 7.4 Å or more apart and hardly couple, so they would be paramagnetic at all but the lowest temperatures.", "This is the lowest state found from nine collinear starts. With the full k-points, and relaxed only where that promised a gain, the best other state, in which the share of Ni–Ni pairs that are opposed is all at 7.37 Å, none at 8.36 Å and all at 8.56 Å, lies within 0.1 meV per Ni of it.", "Removing the spin costs 1.9 eV with no atom moved, so that wasn't relaxed."]}}